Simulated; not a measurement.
{"formula": "CsGaSe2", "space_group": "C2/c", "property": "refractive index and optical absorption", "method": {"name": "r²SCAN+rVV10 by independent particles, moved to HSE06's gap, without excitons, local fields, phonons or spin–orbit coupling", "program": "dft", "known_error": "In our tests on 54 crystals with direct gaps over 1.2 eV, it missed the refractive index measured below the gap by 3% on average, while Abbe numbers were about a quarter too high, and absorption near the edge was often only half the measured."}, "notes": ["The onsets share the error of HSE06's gap. In our tests on 150 semiconductors to which it gave 1 to 4 eV, HSE06 missed the measured gap by 0.3 eV on average, and was up to about 1 eV too narrow in ionic ones.", "The remaining notes are on the crystal's structure and ground state.", "The gap in r²SCAN+rVV10 is typically 20 to 30% too narrow, by our tests."], "structure": {"cell": {"a": 11.02, "b": 11.02, "c": 16.82, "beta": 99.47}, "sites": [["Cs", "8f", 0.0378, 0.1875, 0.3992], ["Cs", "8f", 0.2133, 0.438, 0.1033], ["Ga", "8f", 0.1037, 0.1889, 0.6714], ["Ga", "8f", 0.143, 0.4356, 0.8286], ["Se", "4e", 0, 0.4301, 0.25], ["Se", "4e", 0, 0.9453, 0.25], ["Se", "8f", 0.0422, 0.3124, 0.9186], ["Se", "8f", 0.2085, 0.0624, 0.5843], ["Se", "8f", 0.2424, 0.1879, 0.2498]], "relaxed_in": "r²SCAN+rVV10", "starting_structure": "a calculated one from the Materials Cloud three-dimensional crystals database, as copied in the data set Massive Atomic Diversity"}, "values": {"refractive_index_at_long_wavelengths": 2.21, "electronic_permittivity": 4.89, "refractive_index_at_589_nm": 2.32, "refractive_index_at_589_nm_by_polarisation": {"perpendicular to the ab plane": 2.3, "along a": 2.34, "along b": 2.34}, "birefringence_at_long_wavelengths": 0.018, "birefringence_at_589_nm": 0.033, "abbe_number": 14, "onset_of_direct_absorption_at_1_per_μm_eV": 3.13, "onset_above_band_gap_eV": 0.15, "onset_of_direct_absorption_at_10_per_μm_eV": 3.62, "direct_absorption_at_589_nm_per_μm": 0, "efficiency_of_an_ideal_solar_cell_0.5_μm_thick_by_direct_absorption_percent": 3.1}, "ground_state": {"method": "r²SCAN+rVV10", "program": "dft", "energy_above_hull_meV_per_atom": 0, "magnetic_order": "none"}, "notes_on_the_results": {"notes": ["Every transition is moved up by 0.55 eV, which makes the least direct gap 2.98 eV, as in HSE06. That is also its band gap.", "The transition across r²SCAN+rVV10's least direct gap, at Γ, is forbidden or nearly so: its Kane energy 2|p|²/m is under 0.01 eV. The first transition at that point whose mean Kane energy is 1 eV or more lies 0.11 eV higher.", "Some polarisation reaches 1 per μm at 3.11 eV, and at 3.40 eV all of them do, a spread of 0.28 eV. The first polarisation lies along a and the last perpendicular to the ab plane, 89° apart.", "Up to 10 eV, the mean ε₂, smoothed by 0.1 eV, has peaks of 6.1 at 5.0 eV and 7.8 at 6.7 eV.", "Sunlight (AM1.5G) offers 2.0 mA/cm² above the band gap of 2.98 eV, of which a film 500 nm thick on a mirror, with no reflection at its front, absorbs 1.2. With only the radiative loss of a perfect absorber with that gap, a film's efficiency would be 3.1%."]}, "run_times": {"this_property": ["HSE06 single point with band energies (32 atoms, 9 k-points, bands at 5 k-points): 43 s on 32 vCPUs (AMD EPYC).", "r²SCAN+rVV10 single point with independent-particle optics (32 atoms, 18 k-points, 390 bands, k·p interpolation between the k-points): 1.8 min on 16 vCPUs (AMD EPYC).", "r²SCAN+rVV10 single point with independent-particle optics (32 atoms, 18 k-points, 1 k-point for the optics, 61 empty bands): 54 s on 16 vCPUs (AMD EPYC).", "Together these used 66 vCPU-minutes."]}}